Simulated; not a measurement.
{"formula": "SrMnO2Cl", "space_group": "Cmcm", "property": "orbital make-up of the electronic states", "method": {"name": "r²SCAN+U (U = 1.7 eV on Mn), with Löwdin's projections of the states", "program": "our DFT code", "known_error": "In our tests on eleven compounds of Cr to Ni, VASP's U, which acts on other orbitals than our DFT code's, gave the d states 1 to 9 points more of the valence edge, in one made the lowest empty state another band's, and moved the d states' centre up by up to 0.4 eV and the anion's p down by up to 0.6 in the five where those were compared, while another choice of orbitals often changes a share by 10 to 60% of itself."}, "notes": ["Our DFT code projects the states on free atoms' orbitals, made orthogonal by Löwdin's method, and our own script averages over energy, so counts and shares are approximate.", "A shell's centre is the mean energy of the middle 80% of its filled states, over all its element's atoms, and its marks are the means around their 10% and 90% points. Its count includes its share of the bonds, so a formally empty shell has one too.", "What a shell has below the lowest energy that is counted, as in the 2s bands of N, O and F, is left out, so its count can be short.", "Energies are from the valence-band top, and states are counted down to −12 eV. A shell may have gaps between its marks, so its centre is a mean and needn't be a level. Weight in a distant band can pull a mark far out, and the centre too.", "The U lowers the filled states of the shell that it acts on and raises the empty ones, so these figures depend on its size.", "The shares of the highest filled and the lowest empty state are means over any states that are degenerate with them. Those within 0.3 eV can differ, since a flatter band nearby can outweigh that state.", "The rest of the states lies in shells that aren't named, such as most elements' outer s, or in no orbital, as between the atoms. Most metals' empty p shells aren't projected on, so their neighbours' counts and shares take in part of that weight.", "The empty d shell of Sr is projected on for the shares, and not for the counts.", "The d shell of Sr is wide enough to take in part of the neighbours' states, so its weight in the filled states can be too high.", "The remaining notes are on the crystal's structure and ground state.", "In our tests on oxides, the gap in r²SCAN with a U missed measured ones by 0.5 eV on average, and was about as often too wide as too narrow.", "r²SCAN+U can choose the wrong magnetic order, or give one to a crystal that really has none."], "caution": "The crystal's structure or ground state is in some doubt; see the notes after the results.", "structure": {"cell": {"a": 5.709, "b": 11.847, "c": 5.445}, "sites": [["Sr", "4c", 0, 0.1216, 0.25], ["Mn", "4c", 0, 0.4936, 0.25], ["O", "8e", 0.273, 0, 0], ["Cl", "4c", 0, 0.7414, 0.25]], "relaxed_in": "r²SCAN+U (U = 1.7 eV on Mn)", "starting_structure": "a calculated one from the Alexandria database"}, "values": {"filled_shells": {"Mn 3d": {"electrons_per_atom": 5.0, "centre_eV": -2.68, "lower_mark_eV": -4.5, "upper_mark_eV": -0.3}, "O 2p": {"electrons_per_atom": 5.1, "centre_eV": -1.98, "lower_mark_eV": -4.0, "upper_mark_eV": -0.3}, "Cl 3p": {"electrons_per_atom": 5.8, "centre_eV": -1.82, "lower_mark_eV": -2.8, "upper_mark_eV": -0.9}}, "shares_within_0.3_eV_of_the_valence_band_top_percent": {"O 2p": 62, "Mn 3d": 29, "Cl 3p": 5, "Sr 4d": 2, "the rest": 2}, "shares_within_0.3_eV_of_the_conduction_band_bottom_percent": {"Mn 3d": 52, "O 2p": 35, "Sr 4d": 5, "the rest": 8}, "shares_of_the_highest_filled_state_percent": {"O 2p": 69, "Mn 3d": 24, "Cl 3p": 3, "Sr 4d": 2, "the rest": 2}, "shares_of_the_lowest_empty_state_percent": {"Mn 3d": 53, "O 2p": 33, "Sr 4d": 6, "the rest": 8}}, "ground_state": {"method": "r²SCAN+U", "program": "our DFT code", "energy_above_hull_meV_per_atom": 0, "magnetic_order": "antiferromagnetic"}, "notes_on_the_results": {"notes": ["The remaining notes are on the crystal's structure and ground state.", "The electrons with a U may settle in several states, and this is the lowest that a search found in this cell."]}, "run_times": {"this_property": ["Our DFT code, r²SCAN+U single point with density of states, 2 runs (20 atoms, 60 k-points, 540-point k-mesh for the density of states, spin-polarised): 42 to 74 s each on 16 vCPUs.", "Of these, the runs added for the analysis of the shells (methods run: r²SCAN+U) used 20 vCPU-minutes.", "Of these, the runs added for the analysis of the band edges (methods run: r²SCAN+U) used 11 vCPU-minutes.", "A calculation may also rest on runs that weren't added for it."]}}